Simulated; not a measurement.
{"formula": "Li3Sc2AlS6", "space_group": "C2/m", "property": "band gap", "method": {"name": "HSE06, without phonons or spin–orbit coupling, but for the values that name the coupling", "program": "dft", "known_error": "In our tests on 150 semiconductors to which it gave 1 to 4 eV, HSE06 missed the measured gap by 0.3 eV on average, and was up to about 1 eV too narrow in ionic ones."}, "notes": ["HSE06's band edges were sought on its k-mesh, at points where the ground state's bands lie at or near their edges, and where its own levels pointed to a narrower gap. So a place that symmetry doesn't fix is usually taken from those bands, and is only rough.", "Coordinates of k are in the reciprocal axes of the conventional cell."], "structure": {"cell": {"a": 6.291, "b": 10.898, "c": 6.407, "beta": 109.07}, "sites": [["Li", "2a", 0, 0, 0], ["Li", "4g", 0, 0.3359, 0], ["Sc", "4h", 0, 0.1669, 0.5], ["Al", "2d", 0, 0.5, 0.5], ["S", "4i", 0.2598, 0, 0.7322], ["S", "8j", 0.2372, 0.3409, 0.7349]], "relaxed_in": "r²SCAN", "starting_structure": "a calculated one from the Alexandria database"}, "values": {"band_gap_eV": 2.64, "gap_type": "indirect", "valence_top_at": "Γ", "conduction_bottom_at": "near k = (0.33, 1, −0.41)", "least_direct_gap_eV": 3.22, "least_direct_gap_at": "near k = (0.26, 1, −0.25)", "band_gap_with_spin_orbit_eV": 2.62}, "ground_state": {"method": "r²SCAN", "program": "dft", "energy_above_hull_meV_per_atom": 44, "band_gap_eV": 2.01, "magnetic_order": "none"}, "notes_on_the_results": {"notes": ["The gap with spin–orbit coupling is HSE06's, less the 0.02 eV that the coupling takes from the gap in r²SCAN on this structure."]}, "run_times": {"this_property": ["HSE06 single point with band energies (12 atoms, 45 k-points, bands at 9 k-points): 18 s on 16 vCPUs (Intel Xeon).", "r²SCAN+SOC single point with band energies (12 atoms, 45 k-points, with a search for the band edges over many further k-points): 15 s on 16 vCPUs (Intel Xeon).", "Together these used 8.8 vCPU-minutes.", "Of these, the runs added for a study of the band edges with spin–orbit coupling (methods run: r²SCAN+SOC) used 4.0 vCPU-minutes.", "A calculation may also rest on runs that weren't added for it."]}}